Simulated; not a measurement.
{"formula": "PdAuSe4", "space_group": "P2/m", "property": "surface energy and work function", "of": {"face": "(0 0 1)", "terminations": ["Se, with Au at 1.28 Å beneath it as cut", "Se, with Pd at 0.75 Å beneath it as cut"]}, "method": {"name": "r²SCAN on a slab", "program": "dft", "known_error": "In our r²SCAN tests, work functions were 0.2 eV too low on average and up to 0.7 (37 faces of 16 crystals), and five elements' mean surface energies within 21% of measurement; compounds' are untested."}, "notes": ["The surface stress is rough: in our test on one face of a metal, it went from 0.8 to 1.9 N/m with the mesh and the thickness.", "The cut breaks 5.3 Pd–Se (2.54 Å) bonds per nm², besides 5.3 Au–Se (3.25 Å) contacts, for the two new faces together.", "The slab's two sides differ, so its energy and stress are their means, and any pair of numbers is in the order of the terminations.", "The slab is bare and stoichiometric. A learned potential (PET-OMat) chose its cut and starting positions, from which r²SCAN relaxed it, with its middle held. A reconstruction may have been missed, and no other thickness was tried.", "The values leave out spin–orbit coupling."], "caution": "Some of these results are doubtful; see the notes after them.", "structure": {"cell": {"a": 4.983, "b": 3.775, "c": 7.233, "beta": 90.93}, "sites": [["Pd", "1a", 0, 0, 0], ["Au", "1f", 0, 0.5, 0.5], ["Se", "2m", 0.21, 0, 0.3225], ["Se", "2n", 0.316, 0.5, 0.8959]], "relaxed_in": "r²SCAN", "starting_structure": "a guess, made by putting other elements into another crystal's structure, and relaxing or resizing it with learned potentials", "slab": {"atoms": 12, "thickness_A": 14.5, "surface_cell": {"a": 3.77, "b": 4.98, "gamma": 90.0}}}, "values": {"mean_surface_energy_J_per_m2": 0.39, "work_function_eV": [6.0, 5.21], "mean_tensile_surface_stress_averaged_over_directions_N_per_m": 1.7, "outer_atoms_move_out_from_slab_middle_A": [{"Se": -0.25}, {"Se": 0.26}]}, "ground_state": {"method": "r²SCAN", "program": "dft", "energy_above_hull_meV_per_atom": 3, "magnetic_order": "none"}, "notes_on_the_results": {"notes": ["The atoms of so soft a crystal can stay where the learned potential left them, with forces under the limit, so the outer atoms' moves are unsure."]}, "run_times": {"this_property": ["The learned potential PET-OMat, first guess at the structure, which DFT may not use (6 atoms): 8 s on 4 vCPUs (AMD EPYC).", "The learned potential PET-OMat, screening and relaxations of candidate slabs, 3 runs (at most 112 atoms): from 24 s (1 face) to 3.6 min (12 faces) on 16 vCPUs, summing to 4.6 min.", "r²SCAN relaxation in a fixed cell, 3 runs (cell with vacuum): from 29 s (18 atoms, 50 k-points, 5 steps) to 2.2 min (48 atoms, 25 k-points, 6 steps) on 16 vCPUs (Intel Xeon), summing to 3.4 min.", "r²SCAN single point, 6 runs: from 23 s (6 atoms, 1,680 k-points) to 2.6 min (48 atoms, 56 k-points, cell with vacuum) on 16 vCPUs (Intel Xeon), summing to 5.5 min.", "Together these used 3.6 vCPU-hours.", "These runs were for 3 cuts of its faces together."]}}